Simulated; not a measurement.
{"title": "The residual resistivity of CoSi (B20) with Co on sites of Si, 6.2 for each 100 of all its sites, which is 12% of its Si sites: a null result", "composition, at.%": {"Co": 56.2, "Si": 43.8}, "the perfect crystal": "CoSi (B20), P2_13 (198)", "series": ["The residual resistivity of CoSi (B20) with Co on sites of Si", "The residual resistivity of CoSi (B20) with defects, about 6 for each 100 of all the crystal's sites", "The residual resistivity of silicides with the other element on sites of Si, about 6 for each 100 of all the crystal's sites"], "method": "The Kubo–Greenwood formula, summed by our own script on the levels and velocities of plane-wave PAW DFT in VASP 6.6.1, in PBEsol, r²SCAN and LDA, all on structures that PBEsol relaxed at 400 eV on 2×2×2 k-points. Each method has one self-consistent run on each cell, on 8 other inequivalent k-points, at 400 eV, with a Gaussian smearing of 0.1 eV and the PBE PAW datasets Si and Co. The moments are collinear and began parallel, but were free to turn over, and no other magnetic order was tried. Each spin's resistivity is fitted alone, and the two are combined in parallel, as if no spin flipped. PBEsol comes first, since r²SCAN tends to overestimate metals' moments. Since weak moments are easily lost, each run's charge first settled without spin, and moments of 0.8 μB on each Co then had 20 steps of plain mixing, before Pulay's. The atoms' relaxation lacked that care, and may have had smaller moments or none. The perfect crystal was run without spin. A periodic cell conducts perfectly by itself, so each one's conductivity, as a mean over directions, was summed with an added scattering rate η of 0.1 to 0.5 eV (a Lorentzian's half width), and fitted to 1/(ρ + aη) + cη. The result is the cells' mean ρ, and the extrapolation is our own. The atoms are at rest, so it leaves out phonons, as well as grain boundaries, surfaces, spin–orbit coupling and localisation beyond the cell.", "structures found by": "Three supercells of different shapes each had 96 Co and 96 Si sites. In each, 12 random Si atoms were replaced by Co. Each cell was shaken and relaxed on the learned potential PET-MAD, and PBEsol then relaxed its atoms and its cell. The disorder is frozen in, and wasn't annealed. We didn't calculate whether the crystal would hold so much, or would hold it in this form, so a real film may instead have other defects, clusters or a second phase.", "our tests": "We compared about 680 of our results with about 3 defects for each 100 sites, in PBEsol, with the dilute limit by another method and program, which they needn't match exactly. In hosts with ample carriers, about 530 defects with no spin gave a median of 0.99 times that limit, with four fifths between 0.78 and 1.22 times, and all between 0.3 and 2.5. Another 70 weak scatterers, whose limit is under 5 µΩ·cm, gave 0.8 to 2.3 times, and 34 that were run with spin 0.2 to 1.9. In semimetals and other hosts with few carriers, 46 gave 0.1 to 3.3 times. That leaves out the cases that we call unresolved and ten whose guests lay in another place, and no larger amount was compared. The functionals share these errors, so their spread is no bound on them.", "lab check": "This method narrowly passed its lab check on crystals. r²SCAN (or PBEsol, for three with moments) was off by a factor of 1.32 on average, where our limit for passing is 1.35, against the measured residual resistivities of 21 crystals with 2 to 26% of vacancies or solutes. It gave 0.6 to 1.3 times the measured value, but 3.5 times for one nitride whose perfect crystal is unstable. It put in the right order all ten pairs that differ only in amount, and whose measured values differ by over 20%. None had interstitials or exchanged atoms, and none was of NiAl, TiN, Ru, Mo, Rh or Ir.", "results": {"PBEsol": {"the residual resistivity, in µΩ·cm": null, "what the fit gave, which isn't to be taken as the resistivity, µΩ·cm": 189, "the same for the perfect crystal, which should give zero, µΩ·cm": 312.2, "states at the Fermi level, per eV and atom": 0.74, "the perfect crystal's states there": 0.16, "mean and largest size of an atom's moment, μB": [0.19, 1.65], "each cell's net moment and the sum of its atoms' moments' sizes, μB": [[34.0], [39.2, 39.8], [36.8, 37.2]]}, "r²SCAN": {"the residual resistivity, in µΩ·cm": null, "what the fit gave, which isn't to be taken as the resistivity, µΩ·cm": 216, "the same for the perfect crystal, which should give zero, µΩ·cm": 372.5, "states at the Fermi level, per eV and atom": 0.42, "the perfect crystal's states there": 0.15, "mean and largest size of an atom's moment, μB": [0.38, 2.01], "each cell's net moment and the sum of its atoms' moments' sizes, μB": [[68.1, 72.7], [68.4, 72.1], [68.0, 72.3]]}, "LDA": {"the residual resistivity, in µΩ·cm": null, "what the fit gave, which isn't to be taken as the resistivity, µΩ·cm": 186, "the same for the perfect crystal, which should give zero, µΩ·cm": 290.7, "states at the Fermi level, per eV and atom": 0.77, "the perfect crystal's states there": 0.17, "mean and largest size of an atom's moment, μB": [0.14, 1.47], "each cell's net moment and the sum of its atoms' moments' sizes, μB": [[24.2], [29.4, 29.8], [27.8, 28.1]]}}, "the relaxed cells, in PBEsol": {"density, g/cm³": 7.14, "the perfect crystal's density, g/cm³": 6.85, "swelling over the perfect crystal with as many sites, % by volume (unsure by 0.5 points or more)": 0.1, "the largest principal strain of any cell against the perfect crystal, at equal volumes, % (unsure by up to 2 points)": 0.5, "rms move of the atoms from their sites, Å": 0.08, "shortest and typical distance from an atom of the first element to the nearest of the second, Å": {"Si–Si": [2.57, 2.68], "Si–Co": [2.2, 2.28], "Co–Co": [2.3, 2.43]}}, "the first cell": {"vectors, Å": [[0.044, -8.755, -8.771], [0.021, -8.787, 8.803], [-13.15, 0.049, 0.017]], "atoms, Å": [["Si", -5.08, -9.43, 3.76], ["Si", -5.89, -12.44, 1.51], ["Si", -8.07, -11.66, 2.92], ["Si", -7.25, -10.27, 0.72], ["Si", -4.95, -5.2, -0.73], ["Si", -8.01, -7.29, -1.51], ["Si", -7.19, -5.93, -3.68], ["Si", -5.86, -8.09, 1.58], ["Si", -8.08, -7.24, 2.92], ["Si", -7.26, -5.88, 0.75], ["Si", -4.97, -13.83, -0.59], ["Si", -5.91, -8.02, 5.96], ["Si", -7.21, -5.85, 5.11], ["Si", -5.14, -0.76, -0.63], ["Si", -5.93, -3.66, -2.85], ["Si", -7.27, -10.32, 5.16], ["Si", -4.99, -9.39, -4.98], ["Si", -5.82, -3.71, 1.6], ["Si", -8.01, -2.8, 2.82], ["Si", -5.03, -9.31, -0.75], ["Si", -5.82, -12.46, -2.91], ["Si", -8.08, -11.65, -1.52], ["Si", -7.15, -10.13, -3.63], ["Si", -5.05, -13.79, 3.69], ["Si", -5.86, -8.13, -7.28], ["Si", -8.04, -7.21, -5.88], ["Si", -7.27, -14.67, 0.65], ["Si", -0.62, -9.51, 3.7], ["Si", -1.45, -12.5, 1.56], ["Si", -3.69, -11.6, 2.93], ["Si", -2.87, -10.25, 0.75], ["Si", -0.64, -5.09, -0.69], ["Si", -1.58, -8.09, -2.87], ["Si", -2.84, -5.84, -3.67], ["Si", -0.74, -5.12, 3.73], ["Si", -1.51, -8.06, 1.52], ["Si", -3.7, -7.13, 3.04], ["Si", -2.89, -5.96, 0.59], ["Si", -0.74, -13.9, -0.63], ["Si", -1.53, -8.05, 5.88], ["Si", -3.59, -15.97, -1.45], ["Si", -0.65, -9.48, 8.09], ["Si", -1.46, -3.68, -2.9], ["Si", -3.67, -2.88, -1.5], ["Si", -2.86, -10.25, 5.12], ["Si", -0.73, -9.47, -5.01], ["Si", -1.45, -3.69, 1.48], ["Si", -3.65, -11.66, -5.8], ["Si", -2.86, -1.52, 0.69], ["Si", -0.55, -9.51, -0.62], ["Si", -1.48, -12.46, -2.88], ["Si", -3.64, -11.54, -1.43], ["Si", -0.59, -13.74, 3.7], ["Si", -1.5, -8.0, -7.31], ["Si", -3.62, -7.14, -6.03], ["Si", -9.45, -9.42, 3.75], ["Si", -10.37, -12.34, 1.57], ["Si", -9.37, -5.0, -0.7], ["Si", -10.24, -8.05, -2.85], ["Si", -12.44, -7.23, -1.49], ["Si", -11.61, -5.85, -3.66], ["Si", -9.46, -4.98, 3.75], ["Si", -10.29, -8.1, 1.49], ["Si", -12.44, -7.2, 2.93], ["Si", -11.6, -5.84, 0.71], ["Si", -9.39, -13.86, -0.72], ["Si", -10.2, -8.03, 5.97], ["Si", -12.45, -7.27, 7.3], ["Si", -11.61, -5.79, 5.12], ["Si", -9.31, -0.71, -0.68], ["Si", -10.15, -3.63, -2.8], ["Si", -12.42, -2.83, -1.51], ["Si", -11.63, -10.26, 5.06], ["Si", -9.41, -9.42, -5.06], ["Si", -10.25, -3.67, 1.53], ["Si", -12.47, -2.84, 2.89], ["Si", -11.63, -1.46, 0.71], ["Si", -9.5, -9.47, -0.6], ["Si", -12.37, -11.63, -1.45], ["Si", -11.57, -10.3, -3.65], ["Si", -9.42, -5.05, -5.06], ["Si", -10.25, -8.04, -7.22], ["Si", -12.45, -7.24, -5.84], ["Si", -11.59, -14.65, 0.74], ["Co", -8.13, -12.52, 0.67], ["Co", -7.21, -9.39, 2.88], ["Co", -5.01, -10.3, 1.6], ["Co", -5.93, -11.57, 3.78], ["Co", -8.13, -8.09, -3.76], ["Co", -7.14, -5.07, -1.51], ["Co", -5.02, -5.82, -2.97], ["Co", -5.98, -7.21, -0.5], ["Co", -5.83, -8.02, -2.79], ["Co", -8.14, -8.12, 0.68], ["Co", -7.21, -5.02, 2.88], ["Co", -5.0, -5.96, 1.55], ["Co", -5.95, -7.22, 3.78], ["Co", -4.92, -5.03, 3.8], ["Co", -8.11, -8.11, 5.03], ["Co", -7.11, -13.71, -1.53], ["Co", -4.97, -14.67, -2.72], ["Co", -5.85, -16.0, -0.58], ["Co", -8.07, -15.95, -1.46], ["Co", -8.1, -3.78, -3.77], ["Co", -7.15, -9.34, 7.19], ["Co", -5.0, -10.33, 6.01], ["Co", -5.8, -3.0, -0.61], ["Co", -8.01, -2.79, -1.46], ["Co", -8.09, -3.78, 0.71], ["Co", -7.16, -9.35, -5.9], ["Co", -4.96, -1.58, 1.61], ["Co", -5.89, -11.49, -4.99], ["Co", -7.23, -1.55, 0.58], ["Co", -8.02, -12.41, -3.78], ["Co", -7.26, -9.43, -1.45], ["Co", -4.99, -10.31, -2.78], ["Co", -5.91, -11.55, -0.6], ["Co", -8.1, -8.08, -8.04], ["Co", -7.18, -13.78, 2.84], ["Co", -5.06, -14.67, 1.57], ["Co", -5.87, -7.18, -5.07], ["Co", -3.72, -12.44, 0.71], ["Co", -2.85, -9.35, 2.89], ["Co", -0.73, -10.25, 1.56], ["Co", -1.57, -11.57, 3.8], ["Co", -3.7, -7.94, -3.86], ["Co", -2.76, -4.98, -1.58], ["Co", -0.59, -5.93, -2.84], ["Co", -1.49, -7.25, -0.64], ["Co", -3.77, -7.28, -1.59], ["Co", -3.73, -8.13, 0.72], ["Co", -2.77, -5.01, 2.68], ["Co", -0.6, -5.95, 1.54], ["Co", -1.48, -7.29, 3.73], ["Co", -3.77, -8.14, 5.09], ["Co", -2.83, -13.71, -1.54], ["Co", -0.6, -5.96, 5.97], ["Co", -1.44, -16.07, -0.68], ["Co", -2.9, -5.81, 4.98], ["Co", -3.72, -12.48, 5.05], ["Co", -2.81, -9.42, 7.25], ["Co", -0.6, -10.33, 5.97], ["Co", -1.52, -2.83, -0.65], ["Co", -3.71, -3.78, 0.64], ["Co", -2.79, -9.32, -5.99], ["Co", -0.59, -10.3, -7.21], ["Co", -1.48, -11.65, -5.06], ["Co", -3.66, -12.34, -3.59], ["Co", -2.75, -9.41, -1.41], ["Co", -0.56, -10.35, -2.78], ["Co", -1.5, -11.61, -0.58], ["Co", -2.8, -10.16, -3.72], ["Co", -3.73, -8.17, -8.17], ["Co", -2.8, -13.73, 2.91], ["Co", -0.52, -14.73, 1.63], ["Co", -1.52, -7.15, -5.03], ["Co", -2.8, -14.67, 0.68], ["Co", -12.53, -12.59, 0.62], ["Co", -11.56, -9.31, 2.89], ["Co", -9.34, -10.3, 1.62], ["Co", -10.25, -11.61, 3.82], ["Co", -12.43, -11.56, 2.81], ["Co", -11.66, -10.34, 0.74], ["Co", -12.51, -8.12, -3.71], ["Co", -11.54, -4.98, -1.54], ["Co", -9.34, -5.93, -2.8], ["Co", -10.29, -7.15, -0.62], ["Co", -12.5, -8.04, 0.7], ["Co", -11.6, -4.97, 2.85], ["Co", -9.4, -5.92, 1.61], ["Co", -10.31, -7.16, 3.8], ["Co", -12.48, -8.1, 5.07], ["Co", -11.61, -13.82, -1.46], ["Co", -9.39, -5.88, 5.89], ["Co", -10.29, -15.99, -0.55], ["Co", -12.42, -3.7, -3.69], ["Co", -11.54, -9.39, 7.25], ["Co", -9.42, -10.25, 5.93], ["Co", -10.32, -2.79, -0.59], ["Co", -12.48, -3.71, 0.63], ["Co", -11.57, -9.37, -5.9], ["Co", -9.38, -10.24, -7.19], ["Co", -10.25, -11.53, -5.07], ["Co", -12.52, -12.48, -3.74], ["Co", -11.55, -9.36, -1.57], ["Co", -9.34, -10.25, -2.84], ["Co", -10.23, -11.66, -0.62], ["Co", -10.26, -12.45, -2.85], ["Co", -12.47, -8.1, -8.11], ["Co", -11.52, -13.81, 2.91], ["Co", -9.38, -14.69, 1.6], ["Co", -10.3, -7.18, -4.99]]}, "notes_on_the_results": {"doubts": ["This method couldn't resolve the resistivity, so none is given. The perfect crystal should give zero, but on average over the functionals it gives over half as much as these cells, as the fit can take low transitions between a crystal's own bands for scattering."]}, "run_times": ["relaxations with the learned potential PET-MAD, and not DFT, 4 runs (192 atoms): 34 to 58 s each on 4 vCPUs (AMD EPYC).", "PBEsol test for moments, in VASP, 4 runs (192 atoms): 1,492 to 2,939 s each on 32 vCPUs (AMD EPYC, Intel Xeon).", "PBEsol relaxation, in VASP, 4 runs (192 atoms): 1,229 to 8,566 s each on 32 vCPUs (AMD EPYC).", "r²SCAN single point with optical matrix elements, in VASP, 6 runs (192 atoms): 1,811 to 16,331 s each on 32 vCPUs (AMD EPYC, Intel Xeon).", "PBEsol single point with optical matrix elements, in VASP, 6 runs (192 atoms): 1,399 to 7,565 s each on 32 vCPUs (AMD EPYC, Intel Xeon).", "LDA single point with optical matrix elements, in VASP, 6 runs (192 atoms): 865 to 8,000 s each on 32 vCPUs (AMD EPYC, Intel Xeon)."]}